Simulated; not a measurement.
{"formula": "YCuPO", "space_group": "P4/nmm", "property": "optical response and colour of a metal", "method": {"name": "r²SCAN", "program": "dft", "known_error": "In our tests on 21 metals, its reflectance near 633 nm missed the measured one by 4 percentage points in the median, but by 19 to 28 in copper, TiN and AuAl₂, and in an earlier test by 38 in VN."}, "notes": ["The spectrum is that of independent particles, without local fields or spin–orbit coupling. The free electrons' damping isn't calculated, but taken as 0.1 eV. The transitions between bands are smeared by 0.1 eV, and their lifetimes, which would smooth peaks and dips, are left out.", "A reflectance is a flat surface's at normal incidence, and the colour is that of its mirror reflection in daylight. They and ε are means over polarisations. The film is free-standing and has that mean ε, and the sunlight is AM1.5G. The sphere is far smaller than the wavelength, and a value for a range is a mean over photon energy. The dip is the lowest clear local minimum from 390 to 750 nm, and its place is only rough.", "r²SCAN puts the filled d bands of Cu too high, so any transitions from them begin too low, in a true metal by some tenths of an eV.", "The lowest plasmon is taken as the first energy at which ε₁ rises through zero with an ε₂ under 2, or under 5 if that zero is sharp. The strongest peak of energy loss can lie far higher."], "structure": {"origin_choice": 2, "cell": {"a": 3.859, "c": 8.208}, "sites": [["Y", "2c", 0.25, 0.25, 0.364], ["Cu", "2a", 0.75, 0.25, 0], ["P", "2c", 0.25, 0.25, 0.842], ["O", "2b", 0.75, 0.25, 0.5]], "relaxed_in": "r²SCAN", "starting_structure": "a calculated one from the Open Quantum Materials Database"}, "values": {"unscreened_plasma_energy_of_free_electrons_eV": 3.61, "least_unscreened_plasma_energy_over_polarisations_eV": 0.91, "polarisation_of_plasmon_and_onset": "across c", "lowest_plasmon_eV": 1.67, "interband_onset_eV": null, "width_of_clear_window_above_plasmon_eV": 0.27, "reflectance_percent": {"450 nm": 19, "550 nm": 23, "633 nm": 20, "650 nm": 18}, "permittivity_at_633_nm": {"ε1": 7.1, "ε2": 2.6}, "dip_in_reflectance": {"wavelength_nm": 710, "reflectance_percent": 11}, "interband_ε2": {"0.5 eV": 16, "0.75 eV": 14, "1 eV": 3.0, "1.25 eV": 0.47, "1.5 eV": 0.44, "2 eV": 3.1, "3 eV": 2.1, "5 eV": 9.0}, "colour_CIELAB": {"L*": 55, "a*": -6, "b*": 3, "C*": 7}, "sunlight_absorbed_by_an_opaque_piece_percent": 59, "daylight_through_a_10_nm_film_percent": 62, "width_of_hyperbolic_range_eV": 0.76, "absorption_of_a_small_sphere_in_water_um2_per_um3": {"400 to 700 nm": 7.9, "700 to 1350 nm": 19}, "mean_interband_ε2_from_800_to_2500_nm": 6.4}, "ground_state": {"method": "r²SCAN", "program": "dft", "energy_above_hull_meV_per_atom": 49, "magnetic_order": "none"}, "notes_on_the_results": {"notes": ["The free electrons' plasma energy is 3.61 eV (4.4 across c and 0.9 along c). The plasmon is given for light polarised across c, where the crystal conducts best. With the transitions between bands, the lowest plasmon lies at 1.67 eV, where that polarisation's ε₁ rises through zero and ε₂, with the free electrons' part, is 0.52. By axis, the lowest plasmons are: 1.67 eV across c and 6.30 eV (a zero at 0.19 eV is too damped) along c.", "Up to 8 eV, the mean ε₂ of the transitions between bands has local peaks of 16 at 0.6 eV, 5.2 at 2.4 eV and 11 at 4.5 eV. For light polarised across c, the ε₂ of the transitions between bands is already over 1 at 0.3 eV, the lowest energy that is looked at, so no onset is given. But it falls under 1 higher up. Counting only energies below 5 eV, it stays there longest from 1.12 eV, and that stretch ends at 1.94 eV. It stays under 1 from the plasmon up to 1.94 eV, which is a clear window of 0.27 eV.", "At 633 nm, by axis, ε is 4.1 + 1.5i across c and 13 + 4.9i along c. Depending on the polarisation, it reflects 13% across c and 34% along c, a contrast of 21 points.", "Between 0.5 and 5 eV, a small sphere of it in water absorbs with its most prominent peak at 1.46 eV, where its cross-section for each volume is 152 μm² per μm³ and ε is −3.5 + 0.69i for the polarisation that absorbs most. The sphere's plasmon needs ε₁ near −3.5 and a small ε₂.", "From 0.87 eV to 1.63 eV the crystal is hyperbolic: ε₁ is negative for one polarisation and positive for another, and in both larger in size than ε₂. The loss matters least at 1.32 eV, where ε is −6.8 + 0.91i across c and 8.3 + 1.1i along c. Its lower end is set by the positive ε₁, and just beyond it ε is 3.4 + 3.5i along c. Its upper end is set by the negative ε₁, and just beyond it ε is −0.44 + 0.53i across c."]}, "run_times": {"this_property": ["r²SCAN single point with independent-particle optics (8 atoms, 486 k-points, 90 bands, k·p interpolation between the k-points): 79 s on 4 vCPUs (Intel Xeon)."]}}